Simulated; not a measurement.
{"material": "amorphous SiO₂/largely crystalline HfO₂ with an oxide layer of 50% Sn and 50% Te", "family": "dipole layers between amorphous silica and largely crystalline hafnia", "design": {"dopant": "Sn", "codopant": "Te", "share": 50}, "added_cations_1e14_per_cm2": {"Sn": 3.63, "Te": 3.63}, "method": "Learned potentials made this structure. NEP89 quenched the two films, and PET-MAD relaxed them, and then, with every mass set to 25 u, melted the middle of the stack at 5000 K, held it at 3200 K for 4.5 ps, cooled it to 1400 K in 9 ps and then to 100 K, and relaxed it. r²SCAN at 500 eV (PAW, Γ point, dipole correction) then relaxed it for up to 12 steps, towards 0.12 eV/Å. Atoms tagged 0 stayed where the potentials put them, and those tagged 2 moved as one body. The undoped stacks' and crystalline oxides' values were calculated beforehand in the DFT code, with the same PAW files. A threshold shift is the vacuum step of a blank, which is the same stack with a layer of HfO₂, less this stack's.", "check_against_measurements": "This method missed its check: for six elements, differences between mean shifts were 0.32 V off, where 0.25 was allowed and predicting no change gives 0.44. That supports a large change's direction, and not its size. The other quantities are unchecked. No measured shift was compared for Sn. No measured shift was compared for Te.", "limits": "There is no silicon channel, gate metal or fixed charge, and the layer was put at the interface by hand. The potentials have no explicit long-range electrostatics. PET-MAD's energies favour large dipoles more than r²SCAN's do, so it probably exaggerates differences between layers. The slab's free faces can set its gap. The melt's height is fixed by an assumed volume for each oxide, which the added thickness mostly repeats.", "note": "This is one small glass. Its step scatters from glass to glass by 0.6 to 1.2 V, depending on the layer, so only the mean of many is a prediction. A state's shares are as the DFT code divides it among the atoms, and another division would give other shares.", "zero_of_the_shifts": "The blank only adds HfO₂ to HfO₂, which should shift nothing, yet its vacuum step lies 0.26 ± 0.05 V from that of the stack with no layer, for an unknown cause. So the zero of these shifts is unsure by about that much, and those from the blank were mostly more negative than the measured ones.", "threshold_shift_of_all_cells_V": {"mean": -0.39, "standard_error": 0.078, "cells": 126, "mean_from_the_stack_with_no_layer": -0.134}, "r2SCAN": {"vacuum_step_hafnia_less_silica_eV": -1.53, "slab_gap_eV": 3.459, "highest_filled_state_shares": {"O": 0.79, "Si": 0.01, "Hf": 0.02, "Sn": 0.0, "Te": 0.18}, "lowest_empty_state_shares": {"O": 0.5, "Si": 0.01, "Hf": 0.04, "Sn": 0.13, "Te": 0.32}, "threshold_shift_V": 0.037, "largest_force_left_eV_per_angstrom": 0.854, "dopants": {"Sn": {"effective_coordination_number": 4.86, "oxygen_bond_angstrom": 2.018, "share_of_its_oxygens_on_Si": 0.42, "share_of_its_oxygens_on_Hf": 0.42}, "Te": {"effective_coordination_number": 3.53, "oxygen_bond_angstrom": 1.966, "share_of_its_oxygens_on_Si": 0.15, "share_of_its_oxygens_on_Hf": 0.46}}, "Si_O_Si_bridges": 43, "oxygens_on_one_Si": 10, "O_O_bonds": 0}, "HSE06_on_that_structure": {"vacuum_step_hafnia_less_silica_eV": -1.641, "slab_gap_eV": 4.331}, "structure_from_the_learned_potentials": {"cell_angstrom": [10.5, 10.5, 30.0], "elements": "O Si Si O O Si Si O O Si O O Si O O O O O Si O O O O O O O O O Si O O Si O O O Si Si O O O Si O O O Si O O Si O O Si Si Si O Si O O O O Si O O Si Si Si O Si Si O O O O Hf Hf O Hf Hf O O O Hf Hf O O O O O O O O O O Hf O O O Hf Hf Hf O O O O O O Hf O Hf O O O O O O O O O Hf Hf Hf O O O Hf O O O Hf O O Hf Hf Hf O O Hf O O Hf O O Hf O Hf Sn O O O O Sn O Te O O O O O Te Te O O O Sn Te O O Sn O", "tags": "100010111110100100110000101010101110111100001000010111000110101000100110121112112212122212122221121221112221121211222221211111121211212222111122111111111111111111111111", "positions_angstrom": [[10.477, 0.293, 9.996], [2.773, 7.508, 6.27], [5.548, 6.995, 7.074], [3.584, 1.217, 8.015], [2.455, 1.116, 10.319], [3.217, 6.475, 8.781], [10.171, 5.871, 13.431], [2.563, 3.934, 11.332], [4.487, 10.15, 10.237], [4.761, 9.635, 11.774], [8.528, 2.548, 9.196], [2.497, 7.604, 7.87], [1.51, 3.535, 12.498], [8.548, 8.969, 6.112], [0.393, 4.509, 6.849], [8.747, 9.468, 11.865], [6.854, 7.806, 7.586], [10.115, 5.268, 9.212], [3.889, 1.062, 9.603], [3.476, 9.961, 12.723], [9.142, 8.653, 8.683], [6.147, 5.694, 6.313], [2.276, 0.732, 5.883], [8.913, 0.657, 7.649], [0.745, 4.972, 12.631], [10.33, 0.14, 5.505], [0.565, 2.794, 9.486], [8.212, 4.478, 7.556], [0.924, 1.541, 10.454], [4.796, 1.503, 5.733], [9.479, 3.911, 11.27], [2.027, 4.667, 6.803], [2.846, 6.569, 10.361], [6.172, 10.311, 12.236], [4.7, 4.918, 10.489], [0.05, 9.358, 9.103], [5.547, 3.731, 9.814], [6.26, 3.557, 13.465], [4.958, 8.013, 12.008], [0.785, 9.656, 12.58], [6.69, 4.342, 7.013], [7.545, 0.778, 5.389], [4.416, 7.71, 6.118], [2.776, 3.269, 6.393], [7.665, 0.184, 11.647], [5.593, 3.934, 8.156], [2.401, 5.958, 5.835], [9.656, 5.201, 7.664], [9.346, 6.672, 7.053], [8.088, 1.554, 12.39], [8.824, 0.057, 6.117], [3.381, 5.329, 11.283], [10.196, 8.694, 11.852], [0.376, 8.376, 10.384], [1.202, 10.078, 6.21], [2.55, 5.073, 8.291], [4.798, 6.534, 8.435], [9.962, 7.305, 12.683], [6.903, 3.88, 10.642], [6.364, 1.635, 6.146], [4.867, 2.27, 10.058], [6.475, 1.238, 7.728], [9.687, 3.629, 9.728], [3.366, 1.736, 6.5], [7.773, 1.135, 8.712], [0.888, 9.844, 7.801], [2.068, 9.9, 13.534], [8.456, 7.984, 7.378], [6.737, 3.186, 5.901], [3.585, 5.803, 12.842], [7.442, 0.298, 10.026], [1.851, 8.677, 5.617], [4.265, 8.604, 20.338], [4.546, 2.152, 24.185], [9.285, 2.092, 17.748], [6.028, 0.638, 18.964], [1.085, 3.597, 20.399], [2.795, 1.004, 24.609], [2.74, 4.747, 16.656], [4.43, 7.482, 18.64], [2.793, 10.07, 23.082], [6.298, 10.068, 23.08], [4.728, 3.484, 15.572], [4.546, 3.405, 22.603], [6.108, 9.615, 20.789], [6.298, 8.696, 24.55], [9.796, 8.694, 24.561], [8.057, 8.657, 22.599], [7.178, 7.324, 19.726], [2.794, 6.256, 24.611], [2.515, 7.304, 20.253], [4.546, 0.681, 22.794], [9.793, 4.815, 23.086], [8.045, 5.933, 22.791], [6.297, 1.003, 24.608], [2.726, 9.882, 20.98], [4.722, 3.668, 20.504], [4.545, 7.403, 24.182], [2.756, 6.045, 18.499], [1.038, 8.657, 22.599], [8.048, 3.407, 22.602], [1.698, 7.287, 17.372], [0.031, 10.249, 16.622], [3.19, 2.474, 19.497], [1.045, 0.684, 22.793], [2.792, 4.816, 23.088], [4.544, 5.93, 22.796], [0.784, 8.339, 20.543], [2.226, 3.478, 13.98], [6.297, 3.445, 24.556], [7.605, 2.294, 15.575], [8.048, 0.684, 22.79], [10.364, 2.813, 15.369], [9.835, 4.511, 20.931], [1.044, 3.406, 22.606], [2.791, 8.696, 24.55], [6.296, 6.255, 24.609], [8.048, 2.151, 24.184], [6.296, 4.817, 23.085], [3.815, 3.116, 17.423], [4.547, 8.655, 22.599], [2.355, 1.59, 17.24], [7.977, 0.351, 19.422], [8.223, 5.636, 20.289], [1.265, 4.819, 18.918], [9.896, 9.91, 20.928], [4.365, 4.599, 18.684], [8.047, 7.403, 24.181], [2.838, 4.506, 21.039], [9.791, 3.443, 24.56], [9.844, 0.276, 18.691], [0.559, 8.135, 16.083], [1.042, 7.404, 24.183], [9.141, 8.798, 18.589], [9.792, 6.251, 24.611], [9.796, 10.065, 23.084], [9.795, 1.0, 24.611], [1.043, 5.932, 22.795], [7.933, 7.373, 17.636], [5.596, 8.667, 14.699], [4.186, 10.154, 18.964], [8.084, 8.944, 20.445], [2.795, 3.446, 24.561], [1.045, 2.15, 24.188], [2.427, 0.649, 19.305], [9.613, 7.243, 20.701], [5.381, 1.816, 17.487], [6.382, 4.831, 20.916], [2.015, 0.87, 14.225], [2.55, 5.301, 14.734], [1.13, 9.644, 18.943], [5.271, 7.066, 13.703], [9.195, 7.54, 16.142], [8.432, 5.526, 18.347], [0.653, 1.674, 19.687], [6.219, 6.878, 16.651], [1.878, 8.849, 14.75], [5.85, 2.247, 14.749], [5.03, 8.35, 16.774], [0.667, 6.234, 14.785], [5.739, 2.022, 20.287], [6.502, 9.273, 17.636], [1.029, 1.261, 15.821], [8.931, 3.389, 16.475], [0.818, 2.14, 12.007], [8.806, 4.993, 13.66], [7.907, 3.565, 12.317], [3.889, 6.776, 15.074]]}, "structure_after_r2SCAN": {"cell_angstrom": [10.5, 10.5, 30.0], "elements": "O Si Si O O Si Si O O Si O O Si O O O O O Si O O O O O O O O O Si O O Si O O O Si Si O O O Si O O O Si O O Si O O Si Si Si O Si O O O O Si O O Si Si Si O Si Si O O O O Hf Hf O Hf Hf O O O Hf Hf O O O O O O O O O O Hf O O O Hf Hf Hf O O O O O O Hf O Hf O O O O O O O O O Hf Hf Hf O O O Hf O O O Hf O O Hf Hf Hf O O Hf O O Hf O O Hf O Hf Sn O O O O Sn O Te O O O O O Te Te O O O Sn Te O O Sn O", "tags": "100010111110100100110000101010101110111100001000010111000110101000100110121112112212122212122221121221112221121211222221211111121211212222111122111111111111111111111111", "positions_angstrom": [[10.47, 0.287, 9.989], [2.773, 7.508, 6.27], [5.548, 6.995, 7.074], [3.584, 1.217, 8.015], [2.442, 1.162, 10.332], [3.217, 6.475, 8.781], [10.15, 5.943, 13.423], [2.446, 3.843, 11.324], [4.394, 10.088, 10.205], [4.74, 9.509, 11.702], [8.497, 2.551, 9.224], [2.497, 7.604, 7.87], [1.355, 3.518, 12.487], [8.548, 8.969, 6.112], [0.393, 4.509, 6.849], [8.729, 9.453, 11.834], [6.854, 7.806, 7.586], [10.115, 5.268, 9.212], [3.866, 1.03, 9.601], [3.452, 9.613, 12.705], [9.142, 8.653, 8.683], [6.147, 5.694, 6.313], [2.276, 0.732, 5.883], [8.913, 0.657, 7.649], [0.748, 5.062, 12.582], [10.33, 0.14, 5.505], [0.535, 2.798, 9.48], [8.212, 4.478, 7.556], [0.897, 1.542, 10.443], [4.796, 1.503, 5.733], [9.453, 3.959, 11.272], [2.027, 4.667, 6.803], [2.789, 6.524, 10.35], [6.123, 10.237, 12.15], [4.578, 4.807, 10.366], [0.05, 9.358, 9.103], [5.544, 3.665, 9.793], [6.447, 3.732, 13.566], [5.048, 7.877, 11.79], [0.754, 9.508, 12.671], [6.69, 4.342, 7.013], [7.545, 0.778, 5.389], [4.416, 7.71, 6.118], [2.776, 3.269, 6.393], [7.62, 0.134, 11.609], [5.593, 3.934, 8.156], [2.401, 5.958, 5.835], [9.656, 5.201, 7.664], [9.346, 6.672, 7.053], [8.036, 1.5, 12.355], [8.824, 0.057, 6.117], [3.289, 5.211, 11.182], [10.162, 8.666, 11.823], [0.399, 8.385, 10.372], [1.202, 10.078, 6.21], [2.55, 5.073, 8.291], [4.798, 6.534, 8.435], [9.83, 7.255, 12.549], [6.852, 3.915, 10.674], [6.364, 1.635, 6.146], [4.913, 2.184, 10.052], [6.475, 1.238, 7.728], [9.666, 3.638, 9.728], [3.366, 1.736, 6.5], [7.773, 1.135, 8.712], [0.888, 9.844, 7.801], [2.079, 9.73, 13.576], [8.456, 7.984, 7.378], [6.737, 3.186, 5.901], [3.632, 5.655, 12.714], [7.433, 0.258, 9.989], [1.851, 8.677, 5.617], [4.224, 8.797, 19.786], [4.505, 2.329, 23.554], [9.765, 2.404, 17.051], [5.992, 0.738, 18.302], [1.002, 3.617, 19.849], [2.754, 1.181, 23.978], [2.68, 5.079, 16.34], [4.252, 7.579, 18.161], [2.752, 10.246, 22.45], [6.258, 10.245, 22.449], [4.513, 3.69, 15.151], [4.505, 3.582, 21.972], [6.097, 9.829, 20.147], [6.257, 8.872, 23.919], [9.755, 8.871, 23.93], [8.016, 8.834, 21.967], [7.148, 7.497, 19.166], [2.753, 6.433, 23.979], [2.555, 7.494, 20.046], [4.505, 0.857, 22.163], [9.752, 4.991, 22.455], [8.004, 6.11, 22.159], [6.256, 1.18, 23.977], [2.683, 10.088, 20.348], [4.746, 3.77, 19.914], [4.504, 7.58, 23.55], [2.637, 6.066, 18.479], [0.997, 8.834, 21.967], [8.007, 3.584, 21.97], [1.111, 7.354, 17.786], [-0.163, 10.471, 16.085], [3.13, 2.592, 19.063], [1.004, 0.861, 22.161], [2.752, 4.993, 22.457], [4.504, 6.107, 22.164], [0.733, 8.467, 19.793], [1.963, 3.465, 14.024], [6.256, 3.622, 23.925], [7.338, 3.009, 16.051], [8.007, 0.86, 22.158], [9.866, 2.644, 14.46], [9.79, 4.649, 20.32], [1.004, 3.582, 21.974], [2.751, 8.873, 23.918], [6.255, 6.432, 23.977], [8.007, 2.327, 23.552], [6.255, 4.994, 22.454], [3.56, 3.36, 16.929], [4.506, 8.832, 21.967], [2.167, 1.824, 16.754], [7.951, 0.533, 18.696], [8.198, 5.788, 19.712], [1.204, 4.638, 18.272], [9.886, 10.04, 20.288], [4.35, 4.728, 18.201], [8.006, 7.58, 23.55], [2.777, 4.817, 20.308], [9.75, 3.62, 23.928], [9.83, 0.543, 18.066], [0.391, 8.371, 16.221], [1.001, 7.581, 23.551], [9.194, 8.922, 17.968], [9.752, 6.428, 23.979], [9.755, 10.242, 22.452], [9.755, 1.176, 23.98], [1.002, 6.108, 22.163], [7.828, 7.497, 17.076], [5.778, 8.611, 14.364], [4.148, 10.303, 18.346], [8.082, 9.124, 19.81], [2.755, 3.622, 23.93], [1.004, 2.327, 23.556], [2.391, 0.802, 18.691], [9.571, 7.384, 20.107], [5.18, 1.901, 16.794], [6.347, 4.986, 20.317], [2.135, 0.775, 14.06], [2.51, 5.444, 14.421], [1.115, 9.843, 18.232], [5.408, 6.973, 13.457], [9.128, 7.627, 15.615], [8.374, 5.674, 17.78], [0.606, 1.739, 19.227], [6.071, 6.888, 16.273], [1.859, 8.807, 14.907], [5.853, 2.422, 14.844], [4.92, 8.397, 16.263], [0.668, 6.341, 14.71], [5.779, 2.185, 19.564], [6.433, 9.356, 17.088], [0.835, 1.526, 15.29], [9.132, 3.774, 15.901], [0.69, 2.11, 11.995], [8.845, 4.998, 13.719], [7.907, 3.474, 12.294], [3.9, 6.955, 14.698]]}, "run_times": ["melt and quench of 2 cells with the learned potential PET-MAD, 64 runs (168 atoms): 2,907 to 5,144 s each on 4 vCPUs (AMD EPYC).", "r²SCAN relaxation, 128 runs (168 atoms): 144 to 926 s each on 16 vCPUs (AMD EPYC, Intel Xeon).", "HSE06 single point, 4 runs (168 atoms): 432 to 620 s each on 16 vCPUs (AMD EPYC)."]}